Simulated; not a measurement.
{"formula": "BaNiCo2F8", "space_group": "P-1", "property": "electric field gradients and quadrupole couplings", "method": {"name": "r²SCAN+U (U = 2.4 eV on Ni and 2.3 eV on Co)", "program": "our DFT code", "known_error": "In our tests on 74 crystals, none a known magnet or with a U, 83 quadrupole couplings lay typically 10% from the measured ones, but small ones can be far off, and in four salts with nearly degenerate d orbitals Fe's Mössbauer splittings were mostly 1.6 to 3 times too large."}, "notes": ["The gradients are for atoms at rest. Vzz is the tensor's principal value of largest size. A coupling is the size of eQVzz/h, for the isotope's tabulated quadrupole moment Q (Stone, IAEA, INDC(NDS)-0833, 2021). A site's number counts its element's sites in the structure's order.", "The gradient at Ni is less sure than the known error says. In our repeats of gradients over 0.3 × 10²¹ V/m² that passed our other checks, our DFT code's and VASP's sizes differed by over a quarter at 17 of 48 sites of Ni and 12 of 44 of Ir, against 4% of all others.", "The gradients are those of the magnetic state, whose order, uneven filling of the orbitals or slight distortion can give a site a gradient or an asymmetry that the structure's symmetry forbids. Where it makes a site's atoms differ, the largest is given. An NQR line leaves out the hyperfine field of that order, which would split it.", "The remaining notes are on the crystal's structure and ground state.", "In our tests on five chlorides and bromides, the gap in r²SCAN with a U was up to 1.5 eV too narrow. We have tested no fluoride, whose gap may be several eV too narrow.", "r²SCAN+U can choose the wrong magnetic order, or give one to a crystal that really has none."], "caution": "Some of these results are doubtful; see the notes after them.", "values": {"sites": {"Ba": {"Vzz_1e21_V_per_m2": 18.3, "asymmetry": 0.76, "isotope": "137Ba", "quadrupole_coupling_size_MHz": 105, "highest_NQR_line_MHz": 57.2}, "Ni": {"Vzz_1e21_V_per_m2": -2.14, "asymmetry": 0.4, "isotope": "61Ni", "quadrupole_coupling_size_MHz": 8.38, "highest_NQR_line_MHz": 4.3}, "Co": {"Vzz_1e21_V_per_m2": 6.42, "asymmetry": 0.72, "Vzz_axis": "at 70° to its shortest bond (to F)", "isotope": "59Co", "quadrupole_coupling_size_MHz": 65.2, "highest_NQR_line_MHz": 13.2}, "F1": {"Vzz_1e21_V_per_m2": 7.48, "asymmetry": 0.51}, "F2": {"Vzz_1e21_V_per_m2": 6.64, "asymmetry": 0.87}, "F3": {"Vzz_1e21_V_per_m2": -8.96, "asymmetry": 0.66}, "F4": {"Vzz_1e21_V_per_m2": 6.19, "asymmetry": 0.37}}}, "structure": {"cell": {"a": 4.466, "b": 4.938, "c": 7.733, "alpha": 94.24, "beta": 93.21, "gamma": 92.62}, "sites": [["Ba", "1a", 0, 0, 0], ["Ni", "1b", 0, 0, 0.5], ["Co", "2i", 0.4807, 0.5303, 0.6927], ["F", "2i", 0.1384, 0.2361, 0.3182], ["F", "2i", 0.1827, 0.2318, 0.7131], ["F", "2i", 0.3369, 0.7326, 0.4866], ["F", "2i", 0.454, 0.7275, 0.9175]], "relaxed_in": "r²SCAN+U (U = 2.4 eV on Ni and 2.3 eV on Co)", "starting_structure": "a calculated one from the Alexandria database"}, "ground_state": {"method": "r²SCAN+U", "program": "our DFT code", "energy_above_hull_meV_per_atom": 107, "magnetic_order": "antiferromagnetic"}, "notes_on_the_results": {"notes": ["By Löwdin's projections, Co's d orbitals hold 7.18 electrons, and dxy + dx²−y² − (dxz + dyz)/2 − dz² is +0.05, with z along the axis of Vzz. These counts move charge from anions to cations, so they compare only between sites with like neighbours, and to about 0.03 electron. A positive imbalance makes Vzz more positive, but uneven p orbitals, which aren't counted, often outweigh it.", "Where the asymmetry is near 1, Vzz's sign and axis say little.", "The remaining notes are on the crystal's structure and ground state.", "The electrons with a U may settle in several states, and this is the lowest that a search found in this cell."]}, "run_times": {"this_property": ["Our DFT code, r²SCAN+U single point with electric field gradients (24 atoms, 112 k-points, spin-polarised): 49 s on 16 vCPUs (AMD EPYC).", "Our DFT code, r²SCAN+U single point (24 atoms, 112 k-points, spin-polarised): 49 s on 16 vCPUs (AMD EPYC).", "Together these used 26 vCPU-minutes."]}}